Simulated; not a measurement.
{"material": "amorphous Al₇₄Y₁₆B₁₀ oxynitride with 49% N", "family": "silicate glasses and oxynitrides", "design": {"base": "Al", "second": "Y", "second_percent": 16, "third": "B", "third_percent": 10, "fourth": null, "fourth_percent": 0, "nitrogen": 49}, "nominal_atomic_percent": {"Al": 33.56, "B": 4.54, "N": 26.78, "O": 27.87, "Y": 7.26}, "method": "One cell of this glass, which learned potentials quenched from the melt and DFT then relaxed. One cell's values scatter about the glass's. Springs kept the hot anions from pairing. So fast a quench leaves more disorder than a real glass has, and the composition may really crystallise or unmix. VASP then calculated the cells in r²SCAN+rVV10 at one k-point, without spin. A cell counts as relaxed if no force is over 0.15 eV/Å. A learned potential proposes how the ions follow a strain or a field, and directions in which it slides are pinned. That can leave one cell's modulus a fifth too high. The moduli are Voigt's averages, an upper bound. Neighbours are counted within 1.32 times the cation's usual distance to its three nearest anions, and their means are over the cations. The mean bond length averages each kind of bond's median. The formation energy is from the elements' crystals and molecules, whose runs had their own cutoff and k-meshes, with no correction. The electrons' responses are plain r²SCAN's. The spectrum is of independent electrons on a finer mesh, with the empty bands raised by HSE06's shift. Tauc's line is fitted where α is 30,000 to 200,000 per cm, and no gap is given where it ends well below the cells' lowest transitions. The index is at 633 nm, from ε∞ in a finite field, with that spectrum's dispersion.", "check_against_measurements": {"summary": "Against measurements on dense films and bulk glasses of oxides and oxynitrides, this method's mean error, and its root-mean-square error in a change, were: density 1% low and 5% (45 cases); Young's modulus 18% low and 21% (29 cases); index 1% high and 3% (34 cases); dielectric constant κ 3% low and 37% (76 cases); Tauc gap 13% low and 23% (31 cases, and 1 with no value). Over amorphous materials of all sorts, they were 1% high and 2% for 50 bond lengths, and 1% high and 13% for 53 coordination numbers. No formation energy or thermal conductivity was compared.", "properties": {"density": {"bar": "met", "least_change_taken_as_resolved": "12%"}, "Young's modulus": {"bar": "missed, with an error in a change of 21% (23% among films), against a bar of 11% and 64% for predicting no change", "least_change_taken_as_resolved": "26%"}, "refractive index": {"bar": "missed, with an error in a change of 4.1% among films, against a bar of 3.5% and 19% for predicting no change", "least_change_taken_as_resolved": "7%"}, "dielectric constant κ": {"bar": "missed, with an error in a change of 37% (45% among films), against a bar of 15% and 90% for predicting no change", "least_change_taken_as_resolved": "57%"}, "Tauc gap": {"bar": "missed, with an error in a change of 23%, against a bar of 9% and 39% for predicting no change", "least_change_taken_as_resolved": "26%"}, "mean bond length": {"bar": "missed, with an error in a change of 2.7% among films, against a bar of 2% and 22% for predicting no change", "least_change_taken_as_resolved": "4%"}, "mean coordination number": {"bar": "missed, with an error in a change of 13% (15% among films), against a bar of 10% and 69% for predicting no change", "least_change_taken_as_resolved": "17%"}}}, "caution": "Some of these results are doubtful; see the notes after them.", "atoms_in_the_cell": {"Al": 32, "B": 5, "N": 26, "O": 27, "Y": 7}, "density_g_per_cm3": 3.36, "youngs_modulus_gpa": 145.04, "mean_coordination": 4.227, "mean_bond_length_angstrom": 1.933, "formation_energy_ev_per_atom": -2.272, "static_dielectric_constant": 9.975, "refractive_index": 1.927, "tauc_gap_ev": 4.156, "bulk_modulus_gpa": 119.381, "shear_modulus_gpa": 55.892, "electronic_dielectric_constant": 3.598, "hse06_gap_between_levels_at_gamma_ev": 3.753, "failures": [], "structure_from_the_learned_potential": {"cubic_cell_side_angstrom": 10.508, "positions_angstrom": {"Al": [[9.517, 2.399, 7.681], [4.523, 4.13, 3.705], [5.879, 4.625, 6.249], [2.644, 5.865, 1.796], [7.135, 0.177, 8.06], [8.377, 4.884, 7.823], [1.814, 0.341, 1.789], [8.384, 2.029, 9.999], [3.476, 5.123, 6.599], [7.534, 7.473, 3.612], [8.329, 4.029, 5.036], [0.751, 3.878, 6.221], [1.952, 5.934, 9.702], [1.566, 3.351, 3.142], [4.982, 2.549, 8.421], [5.738, 0.536, 0.225], [1.188, 6.912, 6.869], [0.362, 9.247, 6.401], [7.108, 2.784, 2.291], [9.743, 2.343, 2.517], [9.688, 5.696, 3.018], [1.367, 1.283, 5.836], [9.005, 7.91, 8.481], [6.616, 5.709, 1.756], [8.518, 6.815, 5.896], [4.947, 1.024, 3.109], [4.415, 1.87, 5.971], [1.619, 7.97, 3.88], [10.495, 10.216, 9.511], [4.927, 5.521, 9.595], [3.329, 9.276, 6.029], [4.621, 7.073, 3.916]], "B": [[3.398, 7.474, 8.144], [8.856, 9.851, 2.498], [7.002, 2.027, 6.628], [0.158, 10.331, 3.79], [1.598, 3.228, 9.404]], "N": [[9.352, 8.83, 10.006], [9.452, 0.461, 2.935], [9.475, 4.079, 6.476], [8.454, 5.846, 4.324], [8.223, 1.217, 6.92], [4.686, 5.451, 5.006], [7.153, 5.892, 6.884], [1.132, 9.608, 3.045], [4.324, 3.514, 6.976], [1.747, 5.328, 6.233], [2.008, 7.273, 8.527], [1.781, 8.287, 5.67], [3.038, 4.22, 2.553], [1.415, 10.042, 0.2], [5.868, 1.686, 1.629], [6.023, 7.091, 2.731], [0.003, 0.096, 5.185], [4.296, 6.251, 7.996], [3.929, 8.767, 7.747], [1.02, 4.397, 9.332], [8.445, 3.478, 8.965], [5.826, 1.312, 7.225], [3.054, 0.614, 6.125], [9.876, 7.686, 6.848], [8.426, 8.627, 2.378], [6.905, 3.198, 5.841]], "O": [[5.503, 9.372, 0.337], [7.605, 8.279, 5.212], [1.163, 6.282, 0.791], [9.832, 1.332, 9.33], [6.26, 6.147, 0.061], [8.352, 2.843, 3.611], [4.533, 1.242, 9.628], [6.116, 0.249, 4.119], [6.017, 4.205, 2.488], [3.481, 5.621, 0.18], [3.447, 0.886, 2.135], [3.023, 7.142, 3.009], [7.358, 8.893, 8.082], [7.215, 0.752, 9.752], [0.763, 2.312, 7.178], [8.463, 5.765, 1.628], [5.177, 3.767, 9.685], [8.931, 6.193, 8.997], [1.289, 2.803, 4.786], [10.485, 4.126, 2.677], [4.569, 8.393, 5.081], [0.345, 6.972, 3.168], [0.984, 1.955, 2.147], [0.787, 10.054, 7.913], [8.588, 2.689, 1.138], [2.309, 2.223, 9.711], [4.529, 2.421, 4.231]], "Y": [[8.006, 0.071, 4.95], [2.837, 10.359, 8.906], [9.581, 4.756, 10.48], [5.786, 7.766, 6.874], [0.277, 8.292, 1.158], [7.157, 8.207, 0.402], [3.943, 2.83, 0.804]]}}, "structure_relaxed_by_dft": {"cubic_cell_side_angstrom": 10.49, "positions_angstrom": {"Al": [[9.502, 2.414, 7.678], [4.524, 4.126, 3.7], [5.873, 4.61, 6.247], [2.635, 5.853, 1.788], [7.126, 0.173, 8.047], [8.378, 4.892, 7.825], [1.814, 0.334, 1.785], [8.364, 2.031, 9.991], [3.476, 5.117, 6.579], [7.527, 7.455, 3.596], [8.329, 4.022, 5.037], [0.755, 3.878, 6.213], [1.946, 5.915, 9.684], [1.569, 3.342, 3.142], [4.966, 2.533, 8.402], [5.725, 0.526, 0.224], [1.181, 6.915, 6.867], [0.355, 9.241, 6.384], [7.103, 2.765, 2.307], [9.731, 2.33, 2.516], [9.674, 5.687, 3.02], [1.373, 1.287, 5.842], [8.986, 7.908, 8.464], [6.605, 5.689, 1.749], [8.498, 6.808, 5.891], [4.932, 1.015, 3.099], [4.418, 1.868, 5.95], [1.622, 7.956, 3.876], [10.478, 10.218, 9.491], [4.913, 5.505, 9.576], [3.322, 9.27, 6.014], [4.611, 7.067, 3.903]], "B": [[3.388, 7.468, 8.135], [8.827, 9.833, 2.471], [6.993, 2.024, 6.613], [0.177, 10.322, 3.775], [1.583, 3.202, 9.368]], "N": [[9.331, 8.841, 9.979], [9.439, 0.451, 2.914], [9.463, 4.072, 6.484], [8.437, 5.831, 4.326], [8.223, 1.22, 6.914], [4.683, 5.45, 5.0], [7.142, 5.88, 6.885], [1.144, 9.587, 3.04], [4.323, 3.507, 6.955], [1.745, 5.334, 6.23], [1.998, 7.281, 8.527], [1.773, 8.28, 5.668], [3.04, 4.217, 2.551], [1.406, 10.031, 0.195], [5.871, 1.665, 1.628], [6.011, 7.074, 2.722], [0.007, 0.111, 5.168], [4.28, 6.24, 7.99], [3.922, 8.752, 7.725], [1.018, 4.382, 9.304], [8.428, 3.486, 8.961], [5.819, 1.302, 7.213], [3.058, 0.618, 6.103], [9.857, 7.68, 6.832], [8.411, 8.6, 2.36], [6.896, 3.19, 5.823]], "O": [[5.466, 9.343, 0.299], [7.589, 8.262, 5.194], [1.143, 6.25, 0.786], [9.82, 1.35, 9.323], [6.248, 6.121, 0.056], [8.353, 2.828, 3.622], [4.527, 1.238, 9.616], [6.097, 0.247, 4.118], [6.009, 4.186, 2.483], [3.47, 5.618, 0.177], [3.444, 0.881, 2.119], [3.015, 7.126, 2.999], [7.335, 8.869, 8.077], [7.2, 0.753, 9.737], [0.77, 2.317, 7.182], [8.45, 5.766, 1.634], [5.154, 3.755, 9.662], [8.937, 6.195, 8.999], [1.298, 2.805, 4.791], [10.47, 4.118, 2.674], [4.553, 8.386, 5.061], [0.337, 6.97, 3.171], [0.984, 1.939, 2.16], [0.775, 10.051, 7.891], [8.571, 2.68, 1.149], [2.297, 2.201, 9.699], [4.524, 2.418, 4.212]], "Y": [[7.997, 0.079, 4.934], [2.836, 10.329, 8.905], [9.574, 4.747, 10.484], [5.775, 7.749, 6.85], [0.265, 8.28, 1.142], [7.135, 8.184, 0.384], [3.928, 2.824, 0.798]]}}, "notes_on_the_results": {"known_limit": "Over the 6 cells of amorphous Al₇₄Y₁₆B₁₀ oxynitride with 49% N, 5 of the 26 B atoms have only two neighbours. The learned potential's fast quench often leaves such atoms, so boron's coordination here, and the properties that depend on it, needn't be a real glass's."}, "run_times": ["melt and quench on the learned potential PET-MAD-S 1.6 (with VASP's single points, to correct its pressure), 6 runs (97 atoms): 5,941 to 8,446 s each on 4 vCPUs (AMD EPYC).", "r²SCAN+rVV10 relaxation in VASP, 6 runs (97 atoms): 271 to 492 s each on 16 vCPUs (AMD EPYC).", "r²SCAN response to a field in VASP, 4 runs (97 atoms): 723 to 1,318 s each on 16 vCPUs (AMD EPYC, Intel Xeon).", "r²SCAN+rVV10 force constants in VASP, 4 runs (97 atoms): 376 to 668 s each on 16 vCPUs (AMD EPYC, Intel Xeon).", "r²SCAN+rVV10 elastic constants in VASP, 6 runs (97 atoms): 492 to 948 s each on 16 vCPUs (AMD EPYC, Intel Xeon).", "HSE06 levels in VASP, 4 runs (97 atoms): 125 to 189 s each on 16 vCPUs (AMD EPYC, Intel Xeon).", "r²SCAN optical spectrum in VASP, 4 runs (97 atoms): 382 to 626 s each on 16 vCPUs (AMD EPYC)."]}